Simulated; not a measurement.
{"formula": "PtS2", "space_group": "R-3m", "property": "point defect", "of": {"defect": "Cl on S's site"}, "method": {"name": "HSE06 supercell at one k-point, with the atoms held where r²SCAN+rVV10 left them after a search in PBEsol, and corrected for its size", "program": "VASP 6.6.1, with our DFT code for the band gap and the permittivities, and pydefect 0.10.1 for the correction"}, "notes": ["Charges from +1 to −3 were calculated, in a supercell of 48 atoms whose images lie 9.8 Å apart. There, at one mean-value k-point, away from Γ, VASP relaxed 20 defect structures with PBEsol, and then, with r²SCAN+rVV10, the best at each charge that the defect held. A relaxation stops, often at its first step in the second functional, once it is predicted to gain under 4 meV more in the first or 8 meV in the second, and that gain is counted. One that runs out of steps may have up to 50 meV left. The size correction (after Kumagai and Oba) uses a static permittivity of 6.2 to 15.1 by axis.", "Only the nearest neighbours are listed, so longer bonds may be left out.", "The remaining notes are on the crystal's structure and ground state.", "The gap in r²SCAN+rVV10 is typically 20 to 30% too narrow, by our tests."], "caution": "Some of these results are doubtful; see the notes after them.", "values": {"host_band_gap_eV": 1.76, "stable_charges": [1, 0, -1], "transition_levels": [{"charges": "+1/0", "above_valence_band_eV": 1.12, "below_conduction_band_eV": 0.64}, {"charges": "0/-1", "above_valence_band_eV": 1.7, "below_conduction_band_eV": 0.06}]}, "structure": {"cell": {"a": 3.529, "c": 16.569}, "sites": [["Pt", "3a", 0, 0, 0], ["S", "6c", 0, 0, 0.2583]], "relaxed_in": "r²SCAN+rVV10", "starting_structure": "a calculated one from the Open Quantum Materials Database"}, "ground_state": {"method": "r²SCAN+rVV10", "program": "our DFT code", "energy_above_hull_meV_per_atom": 9, "magnetic_order": "none"}, "notes_on_the_results": {"notes": ["VASP then ran HSE06 on five of the defect's structures and on the perfect cell, with the atoms held. Those are the states that were stable in r²SCAN or might become so, and the hybrid hasn't tested any other charge. The valence-band top is the perfect cell's highest level, moved by r²SCAN's step from its k-point to the true top, and the gap of 1.8 eV is HSE06's by our DFT code. These values leave out spin–orbit coupling, which widens the ground state's gap by 0.02 eV.", "As the Fermi level rises through the gap, the defect's charge goes from +1 to 0, then −1. (+1/0) lies 1.12 eV above the valence-band top and 0.64 eV below the conduction-band bottom. (0/−1) lies 1.70 eV above the valence-band top and 0.06 eV below the conduction-band bottom.", "Counting from the valence-band top, the study from r²SCAN+rVV10's energies, in the same gap, has (+1/0) at 1.12 eV; (0/−1) unsettled at 1.64 eV. That study's energy at a charge of 0 isn't plain r²SCAN's, whose self-interaction tends to spread a carrier. The trapped electron's energy is taken from its orbital, as calculated in the same structure without that carrier.", "At a charge of +1, it has 3 Pt at 2.49 Å, where S had 3 Pt at 2.39 Å. At a charge of 0, with one unpaired electron and 80% of the atoms' spin on one Pt and one S, it has 3 Pt at 2.42 to 2.88 Å, where S had 3 Pt at 2.39 Å, and lies 0.4 Å off the site. At a charge of −1, it has 2 Pt at 2.44 Å, where S had 3 Pt at 2.39 Å (of which 1 Pt is now 3.07 Å away), and lies 0.6 Å off the site.", "With self-interaction taken out, the study in r²SCAN traps an electron 0.64 eV from the conduction-band bottom, at a charge of 0. Methods can differ by half an eV or more on such a carrier, even on one structure.", "In r²SCAN another spin lay about as low at a charge of −1. The hybrid wasn't run with that spin, so such a charge may be more stable than it seems here.", "The level (0/−1) lies so near the conduction-band bottom that the charge −1 may not be stable.", "The remaining notes are on the crystal's structure and ground state.", "The crystal lies 9 meV per atom above another structure of this formula, a measured one (COD 1541044) in space group P-3m1."], "on_the_method": {"known_error": "Twenty donors' levels were 0.13 eV from measured ones on average, but the eight deeper than 0.1 eV were 0.3 off and the worst 1.2."}}, "run_times": {"this_property": ["Our DFT code, r²SCAN single point, 2 runs (3 atoms): 4 s (196 k-points) and 9 s (784 k-points) on 4 vCPUs.", "Our DFT code, r²SCAN single point with band energies, 2 runs (3 atoms, 196 k-points): 4 s (bands at 31 k-points) and 5 s (bands at 100 k-points) on 4 vCPUs (Intel Xeon).", "Our DFT code, HSE06 single point with band energies, 2 runs (3 atoms, 256 k-points): 11 s (bands at 1 k-point) and 16 s (bands at 4 k-points) on 16 vCPUs.", "Our DFT code, r²SCAN single point with band energies (3 atoms, 320 k-points, bands at 4 k-points): 4 s on 4 vCPUs (AMD EPYC).", "Our DFT code, r²SCAN DFPT Γ-point phonons, permittivity and Born charges with their ground state (3 atoms, 392 k-points, further k-points of its own for the field's response): 26 s on 4 vCPUs (Intel Xeon).", "pydefect, finite-size charge corrections, 33 runs: 2 to 4 s each on 4 vCPUs, summing to 79 s.", "Its runs, timed or not, include those on the perfect crystal, and the semilocal search for the defect's structures."]}}